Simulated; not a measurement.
{"formula": "BaCaTe2", "space_group": "P6_3/mmc", "property": "electric field gradients and quadrupole couplings", "method": {"name": "r²SCAN+rVV10", "program": "dft", "known_error": "In our tests on 74 crystals, 83 quadrupole couplings of various elements lay typically 10% from the measured ones, and within 25% four times in five, though small ones can be far off."}, "notes": ["The gradients are for atoms at rest. Vzz is the tensor's principal value of largest size. A coupling is the size of eQVzz/h, for the isotope's tabulated quadrupole moment Q (Stone, IAEA, INDC(NDS)-0833, 2021).", "Spin–orbit coupling is left out, which can move the gradients at and beside Te. In our tests it moved some heavy elements' by next to nothing, and Bi's in Bi₂Se₃ by over half.", "The remaining notes are on the crystal's structure and ground state.", "The gap in r²SCAN+rVV10 is typically 20 to 30% too narrow, by our tests.", "With spin–orbit coupling a gap in r²SCAN+rVV10 is usually too narrow, so it needn't be nearer the real one than the gap without."], "caution": "The crystal's structure or ground state is in some doubt; see the notes after the results.", "structure": {"cell": {"a": 4.653, "c": 15.819}, "sites": [["Ba", "2c", "1/3", "2/3", 0.25], ["Ca", "2a", 0, 0, 0], ["Te", "4f", "1/3", "2/3", 0.6113]], "relaxed_in": "r²SCAN+rVV10", "starting_structure": "a calculated one from the Alexandria database"}, "values": {"sites": {"Ba": {"Vzz_1e21_V_per_m2": -6.79, "asymmetry": 0.0, "Vzz_axis": "along c", "isotope": "137Ba", "quadrupole_coupling_size_MHz": 38.7, "highest_NQR_line_MHz": 19.4}, "Ca": {"Vzz_1e21_V_per_m2": 0.26, "asymmetry": 0.0, "isotope": "43Ca", "quadrupole_coupling_size_MHz": 0.252, "highest_NQR_line_MHz": 0.054}, "Te": {"Vzz_1e21_V_per_m2": -1.39, "asymmetry": 0.0}}}, "ground_state": {"method": "r²SCAN+rVV10", "program": "dft", "energy_above_hull_meV_per_atom": 52, "magnetic_order": "none"}, "notes_on_the_results": {"notes": ["The remaining notes are on the crystal's structure and ground state.", "Another structure of this formula, one from Alexandria in space group R-3m, lies 27 meV per atom below the crystal."]}, "run_times": {"this_property": ["r²SCAN+rVV10 single point with electric field gradients (8 atoms, 192 k-points): 18 s on 4 vCPUs (Intel Xeon)."]}}